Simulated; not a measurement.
{"material": "amorphous In₁₉Te₈₁", "family": "selector and phase-change alloys", "design": {"base": "Te", "second": "In", "second_percent": 19, "third": null, "third_percent": 0, "fourth": null, "fourth_percent": 0}, "nominal_atomic_percent": {"In": 19.0, "Te": 81.0}, "method": "One cell of this glass. A learned potential (a NEP) made a melt of about 100 atoms at 1400 K. The DFT code then cooled it on r²SCAN+rVV10's own forces, from 1200 to 300 K at 14 K/ps under 0.3 GPa, at Γ, with large-core PAW datasets, a cutoff of 300 eV, a smearing of 0.15 eV, steps of 12 fs and a loose convergence of the electrons. It then relaxed the atoms and the volume at 0 K, with its usual datasets. One cell's values scatter about the glass's. The load was chosen to bring six trial glasses near their measured densities when a learned potential cooled them. So fast a quench leaves more disorder than a real glass has, and the composition may really crystallise or unmix. The DFT code calculated the cells in r²SCAN+rVV10 at Γ, without spin. A cell counts as relaxed if no force is over 0.15 eV/Å. A learned potential proposes how the ions follow a strain or a field, and directions in which it slides are pinned. That can leave one cell's modulus a fifth too high. The moduli are Voigt's averages, an upper bound. Neighbours are counted within 0.4 Å of the sum of their covalent radii but not across four-membered rings, and their means are over the atoms. The mean bond length averages each kind of bond's median. The formation energy is from the elements' crystals, in the same build and at the same cutoff but on their own k-meshes, with no correction. The electrons' responses are plain r²SCAN's. ε∞ and the Born charges are by perturbation theory, on a shifted 2×2×2 mesh. The spectrum is the DFT code's, of independent electrons on a 2×2×2 mesh, with the empty bands raised by HSE06's shift. Tauc's line is fitted where α is 100,000 to 400,000 per cm. The index is at 1550 nm, from that spectrum alone. The index leaves out the defects' absorption, below the Tauc gap or under 0.25 eV in r²SCAN. From that cut up to the foot of the range of Tauc's fit, or to 0.2 eV above the cut if that is higher, ε₂ is capped by a curve of Tauc's form, (1 − cut/E)², which is scaled to meet the spectrum there, so that ε₂ falls to zero with no step. That shape is a choice. The cut, and the share of ε₂ that the cap keeps, are the whole glass's. A nearly gapless cell's index can be a fifth from the others'. In plain r²SCAN this cell's gap is 0.63 eV at Γ, but 0.57 eV on the spectrum's mesh, so a gap at Γ overstates its band gap.", "check_against_measurements": "None of these values has been checked against measurements.", "atoms_in_the_cell": {"In": 18, "Te": 79}, "density_g_per_cm3": 5.662, "youngs_modulus_gpa": null, "mean_coordination": 2.722, "mean_bond_length_angstrom": 2.839, "formation_energy_ev_per_atom": -0.09, "static_dielectric_constant": 30.274, "refractive_index": 4.115, "tauc_gap_ev": null, "bulk_modulus_gpa": null, "shear_modulus_gpa": null, "electronic_dielectric_constant": 15.121, "hse06_gap_between_levels_at_gamma_ev": 0.909, "failures": [], "structure_relaxed_by_dft": {"cubic_cell_side_angstrom": 15.273, "positions_angstrom": {"In": [[12.392, 12.716, 6.076], [6.368, 8.361, 4.756], [0.231, 14.166, 13.125], [1.274, 1.813, 7.265], [14.502, 5.78, 14.874], [10.13, 4.519, 14.731], [4.614, 15.173, 9.347], [9.378, 11.341, 3.429], [1.733, 6.444, 9.685], [8.61, 13.891, 8.45], [6.036, 12.203, 11.58], [4.611, 7.397, 12.852], [5.007, 8.193, 8.51], [1.876, 5.391, 2.388], [0.493, 11.115, 4.842], [9.384, 5.538, 5.825], [8.589, 7.463, 1.98], [12.332, 8.356, 5.039]], "Te": [[14.651, 4.373, 1.989], [0.006, 1.612, 14.001], [4.91, 12.413, 9.088], [11.346, 8.182, 2.113], [2.195, 10.458, 11.245], [5.09, 3.164, 2.148], [14.672, 8.551, 0.108], [7.328, 12.586, 15.196], [15.188, 8.31, 4.469], [6.634, 2.253, 6.389], [12.226, 5.886, 13.141], [12.78, 13.497, 13.519], [13.064, 2.025, 4.79], [1.64, 4.672, 6.996], [1.267, 4.796, 12.996], [12.31, 0.771, 15.039], [9.365, 2.803, 6.395], [7.753, 6.045, 10.708], [8.117, 0.507, 12.085], [3.797, 1.03, 11.778], [3.512, 5.02, 0.091], [12.584, 3.373, 7.212], [3.362, 10.983, 4.743], [11.48, 3.195, 1.51], [8.016, 6.281, 14.788], [2.354, 1.786, 0.218], [4.567, 7.634, 0.363], [1.264, 0.872, 2.735], [3.926, 4.423, 9.881], [11.636, 5.765, 9.301], [1.856, 7.699, 12.317], [14.86, 12.369, 2.52], [6.353, 1.235, 3.814], [10.61, 10.412, 5.838], [3.698, 0.554, 6.823], [12.168, 10.42, 9.31], [11.194, 11.013, 1.22], [13.555, 7.604, 7.692], [5.787, 4.765, 12.271], [8.931, 12.69, 11.104], [3.343, 14.444, 3.261], [9.673, 3.792, 10.237], [7.204, 9.329, 7.192], [6.242, 8.735, 11.027], [0.901, 13.631, 10.409], [3.638, 4.328, 4.298], [14.983, 4.694, 10.644], [0.741, 1.152, 10.053], [7.129, 9.875, 2.506], [9.611, 10.044, 10.224], [11.957, 8.705, 13.273], [9.423, 7.243, 8.068], [13.804, 9.797, 11.59], [1.488, 11.075, 13.937], [7.3, 5.837, 3.975], [2.667, 13.564, 14.525], [5.489, 10.897, 13.999], [3.599, 8.195, 4.632], [10.793, 2.693, 12.581], [2.322, 8.86, 8.361], [9.053, 2.321, 2.975], [12.574, 13.701, 3.453], [5.66, 14.764, 13.125], [11.211, 14.737, 7.696], [5.408, 5.466, 7.886], [13.262, 1.53, 10.777], [2.995, 12.077, 1.857], [14.996, 0.22, 5.541], [7.966, 1.835, 0.442], [7.3, 1.037, 9.389], [8.803, 13.919, 4.246], [1.453, 8.318, 1.979], [7.081, 13.088, 6.283], [14.756, 11.868, 7.279], [14.28, 5.303, 6.102], [11.646, 5.759, 4.126], [9.361, 10.818, 14.417], [9.566, 14.976, 15.049], [12.202, 14.309, 10.592]]}}, "notes_on_the_results": {"why_null": "Values of tauc_gap_ev that aren't known to be sound are left out. Values of youngs_modulus_gpa, bulk_modulus_gpa and shear_modulus_gpa that aren't known to be sound are left out."}, "run_times": ["melt and quench on a learned NEP in LAMMPS, and an anneal on PET-MAD-S 1.6, of which only 4 hot melts are used here, 6 runs (97 to 104 atoms): 622 to 675 s each on 4 vCPUs (AMD EPYC).", "r²SCAN+rVV10 dynamics in the DFT code, for one of a quench's four stages, 16 runs (97 to 104 atoms): 151 to 252 s each on one H100.", "r²SCAN+rVV10 relaxation, 4 runs (97 to 104 atoms): 129 to 179 s each on 8 vCPUs (AMD EPYC, Intel Xeon).", "r²SCAN optical spectrum and HSE06 levels in the DFT code, 4 runs (97 to 104 atoms): 181 to 542 s each on 16 vCPUs (AMD EPYC, Intel Xeon).", "r²SCAN+rVV10 elastic constants in the DFT code, with the ions' moves proposed by the learned potential PET-MAD-S 1.6, 4 runs (97 to 104 atoms): 261 to 750 s each on 16 vCPUs (AMD EPYC, Intel Xeon).", "r²SCAN response to a field in the DFT code, 4 runs (97 to 104 atoms): 24 to 42 s each on one H100.", "r²SCAN+rVV10 force constants in the DFT code, along moves proposed by the learned potential PET-MAD-S 1.6, 4 runs (97 to 104 atoms): 169 to 301 s each on 16 vCPUs (AMD EPYC, Intel Xeon)."]}